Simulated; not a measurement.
{"formula": "MoZn6", "space_group": "Fm-3m", "property": "electron–phonon coupling and superconductivity", "method": {"name": "An attempt at harmonic phonons and their coupling to the electrons by linear response in r²SCAN, without spin–orbit coupling, and then at the isotropic Eliashberg equations, with an assumed μ* of 0.13, the conventional value (arXiv:cond-mat/9604124), which we take at the phonons' root mean square energy", "program": "dft", "known_error": "In our tests on 39 superconductors it gave 0.3 to 5.5 times the measured transition temperature, and typically 1.3 times, on 20 its λ was typically 1.5 times the value inferred from experiment, and a few metals that hardly superconduct, or don't, got transitions of up to 12 K."}, "notes": ["The DFT code relaxed the crystal again in r²SCAN, where its volume is the same. Linear response gave its harmonic phonons and their coupling to the electrons, on a mesh that stands for a supercell 13 Å wide. The electrons' smearing of 0.4 eV, with which the phonons were calculated, can hide a weak charge-density wave. For the sums over the Fermi surface, the phonons and their coupling were interpolated onto a much denser mesh."], "caution": "Some of these results are doubtful; see the notes after them.", "values": {"electron_phonon_coupling_lambda": null, "superconducting_temperature_K": null}, "structure": {"cell": {"a": 7.62}, "sites": [["Mo", "4a", 0, 0, 0], ["Zn", "24d", 0, 0.25, 0.25]], "relaxed_in": "r²SCAN", "starting_structure": "a calculated one from the Materials Project"}, "ground_state": {"method": "r²SCAN", "program": "dft", "energy_above_hull_meV_per_atom": 4, "magnetic_order": "ferromagnetic"}, "notes_on_the_results": {"notes": ["No value is given. The ground state has moments, which a run in PBEsol didn't keep, and this calculation is of the crystal without them.", "The run's numbers follow all the same. They may be far off.", "Coupling: λ = 0.45, with 0.73 states per eV per atom at r²SCAN's Fermi level. The density of states is averaged over much less than 0.1 eV, and a mean over that range differs from it. The phonons that couple have a logarithmic mean of 14.8 meV and a root mean square of 18.3 meV, so λ⟨ω²⟩ = 149 meV². That product goes inversely as the mass of the atoms that move, so it weighs light atoms most, and compares the strength of scattering only between crystals of like masses. The highest phonon is 31.2 meV.", "Phonons under 16.1 meV give half of λ. By wavevector, the 36% of the zone that couples most strongly gives half. The three lowest of the 21 branches give 22%. By the atoms that move, Mo gives 0.06 and Zn gives 0.38.", "Transition: the isotropic Eliashberg equations give 0.55 K with an assumed repulsion of μ* = 0.13 at the phonons' root mean square energy, 1.1 K with 0.10 and 0.23 K with 0.16. McMillan's formula gives 0.66 K, and Allen and Dynes's 0.67 K.", "The anisotropic equations, which let the gap vary over the Fermi surface as it can in a clean crystal, and follow the density of states away from the Fermi level, give 0.63 K. At a quarter of that temperature, the middle 90% of the states at the Fermi level have gaps of 0.083 to 0.125 meV, a spread of 46% of their mean. With a transition under 1 K, that spread is unsure, and isn't among the values.", "The coupling makes the electrons 1 + λ = 1.45 times as heavy, and with that their heat capacity over the temperature is γ = 17.52 mJ/(mol K²) per formula unit. The bands alone give a plasma energy of E = 2.8 eV and a Fermi speed of v = 0.25 × 10⁶ m/s, in the mean over directions. Without defects, the London penetration depth is then ħc√(1 + λ)/E = 86 nm. Mitrović's fit gives a superconducting gap of Δ = 0.0843 meV for the isotropic transition, and so a coherence length of ħv/(πΔ(1 + λ)) = 432 nm.", "With an eighth of the points on the mesh for the Fermi surface, λ comes out 5% higher, and the transition 0.2 K higher. That is usually mostly the coarser mesh's own error, and no error bar. The full mesh's density of states is within 3% of the converged one. The phonons' own mesh wasn't refined. At q = (0.5, 0.5, 0.5) in the reciprocal axes of the cell that is given, where a distortion would double the primitive cell, the phonons are merely interpolated, so an instability there could be missed.", "The remaining notes are on the crystal's structure and ground state.", "DFT often gives a metal weak moments that the real one lacks, so this one's may not be real."]}, "run_times": {"this_property": ["r²SCAN single point, 2 runs (7 atoms): 6 s (5×5×5 k-mesh) and 8 s (9×9×9 k-mesh) on 4 vCPUs.", "r²SCAN relaxation (7 atoms, 7×7×7 k-mesh, 2 steps): 8 s on 4 vCPUs (AMD EPYC).", "r²SCAN DFPT electron–phonon coupling with its ground state, Boltzmann resistivity and Eliashberg equations (7 atoms, 432 k-points, 16-point q-mesh, 8,192-point fine k- and q-mesh): 88 min on 16 vCPUs (AMD EPYC).", "Together these used 23 vCPU-hours."]}}